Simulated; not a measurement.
{"formula": "Sc2Ti2GeSi", "space_group": "P4mm", "property": "phonon-limited electrical resistivity", "method": {"name": "An attempt at harmonic phonons and their coupling to each spin's electrons by linear response in PBEsol, without spin–orbit coupling", "program": "dft", "known_error": "It leaves out magnons and disorder of the spins, and in our tests it gave 0.24 to 0.79 times the measured resistivities of seven magnets that are ordered at 300 K, and Fe's current a polarisation of 21%, against 77% measured in a film (arXiv:2412.20531)."}, "notes": ["It's in PBEsol since we don't run r²SCAN's linear response on magnets.", "The remaining notes are on the crystal's structure and ground state.", "r²SCAN can give a metal moments that are too large, or that the real one lacks, and can choose the wrong order."], "values": {"resistivity_300K_microohm_cm": null}, "structure": {"cell": {"a": 3.895, "c": 7.277}, "sites": [["Sc", "1a", 0, 0, 0], ["Sc", "1b", 0.5, 0.5, 0.3059], ["Ti", "2c", 0.5, 0, 0.6576], ["Ge", "1a", 0, 0, 0.3937], ["Si", "1b", 0.5, 0.5, 0.9122]], "relaxed_in": "r²SCAN", "starting_structure": "a calculated one from the Open Quantum Materials Database"}, "ground_state": {"method": "r²SCAN", "program": "dft", "energy_above_hull_meV_per_atom": 0, "magnetic_order": "antiferromagnetic"}, "notes_on_the_results": {"notes": ["No value is given. PBEsol loses its moments, so the response would be of another state than the ground state's. Either state may be the real one."]}, "run_times": {"this_property": ["PBEsol single point, 3 runs (12 atoms): from 20 s (36 k-points, spin-polarised) to 36 s (400 k-points, spin-polarised) on 4 vCPUs (Intel Xeon), summing to 78 s.", "PBEsol relaxation (12 atoms, 196 k-points, 6 steps): 33 s on 4 vCPUs (Intel Xeon).", "Together these used 7.4 vCPU-minutes."]}}